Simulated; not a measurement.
{"formula": "Cu6As4S9", "space_group": "P1", "property": "band gap", "method": {"name": "HSE06, without phonons or spin–orbit coupling, but for the values that name the coupling", "program": "dft", "known_error": "In our tests on 80 compounds of Cu or Ag, HSE06 missed the measured gap by 0.35 eV on average, and was usually too narrow."}, "notes": ["HSE06's band edges were sought on its k-mesh, at points where the ground state's bands lie at or near their edges, and where its own levels pointed to a narrower gap. So a place that symmetry doesn't fix is usually taken from those bands, and is only rough.", "Coordinates of k are in the reciprocal axes of the conventional cell."], "values": {"band_gap_eV": 1.11, "gap_type": "indirect", "valence_top_at": "Γ", "conduction_bottom_at": "near k = (0.15, −0.17, 0.24)", "least_direct_gap_eV": 1.14, "least_direct_gap_at": "Γ", "band_gap_with_spin_orbit_eV": 1.09}, "structure": {"cell": {"a": 9.078, "b": 9.07, "c": 9.829, "alpha": 90.11, "beta": 107.75, "gamma": 109.44}, "sites": [["Cu", "1a", 0, 0, 0], ["Cu", "1a", 0.0441, 0.3502, 0.8063], ["Cu", "1a", 0.1327, 0.0503, 0.3971], ["Cu", "1a", 0.3369, 0.4508, 0.5994], ["Cu", "1a", 0.378, 0.7764, 0.4043], ["Cu", "1a", 0.4468, 0.143, 0.1904], ["Cu", "1a", 0.4979, 0.4978, 0.9969], ["Cu", "1a", 0.5759, 0.1692, 0.6014], ["Cu", "1a", 0.647, 0.5259, 0.3848], ["Cu", "1a", 0.6911, 0.9051, 0.1918], ["Cu", "1a", 0.8043, 0.5962, 0.8066], ["Cu", "1a", 0.8518, 0.9369, 0.6099], ["As", "1a", 0.091, 0.6983, 0.6134], ["As", "1a", 0.1764, 0.3894, 0.2177], ["As", "1a", 0.2558, 0.7536, 0.999], ["As", "1a", 0.2811, 0.0657, 0.7817], ["As", "1a", 0.5095, 0.8319, 0.7843], ["As", "1a", 0.756, 0.2549, 1.0007], ["As", "1a", 0.8713, 0.2854, 0.3738], ["As", "1a", 0.9286, 0.6106, 0.2052], ["S", "1a", 0.054, 0.1022, 0.8004], ["S", "1a", 0.0816, 0.4387, 0.5982], ["S", "1a", 0.1313, 0.7963, 0.3941], ["S", "1a", 0.2015, 0.1509, 0.2019], ["S", "1a", 0.2493, 0.4914, 1.0094], ["S", "1a", 0.3359, 0.1976, 0.6002], ["S", "1a", 0.4014, 0.5328, 0.3963], ["S", "1a", 0.4363, 0.8856, 0.2058], ["S", "1a", 0.4889, 0.2433, 0.9887], ["S", "1a", 0.549, 0.5988, 0.7955], ["S", "1a", 0.5932, 0.9258, 0.5995], ["S", "1a", 0.6343, 0.2735, 0.4048], ["S", "1a", 0.6999, 0.6543, 0.1972], ["S", "1a", 0.7409, 0.9893, 0.9866], ["S", "1a", 0.7831, 0.3352, 0.7942], ["S", "1a", 0.8367, 0.6815, 0.5946], ["S", "1a", 0.8799, 0.0429, 0.4027], ["S", "1a", 0.9964, 0.7473, 0.0107]], "relaxed_in": "r²SCAN", "starting_structure": "a measured one from the Crystallography Open Database"}, "ground_state": {"method": "r²SCAN", "program": "dft", "energy_above_hull_meV_per_atom": 32, "band_gap_eV": 0.49, "magnetic_order": "none"}, "notes_on_the_results": {"notes": ["At their nearest, the two edges' k-points lie 0.23 Å⁻¹ apart.", "The gap with spin–orbit coupling is HSE06's, less the 0.02 eV that the coupling takes from the gap in r²SCAN on this structure."]}, "run_times": {"this_property": ["HSE06 single point with band energies (38 atoms, 12 k-points, bands at 8 k-points): 3.2 min on 32 vCPUs (AMD EPYC).", "r²SCAN+SOC single point with band energies (38 atoms, 3×3×3 k-mesh, with a search for the band edges over many further k-points): 9.4 min on 16 vCPUs (AMD EPYC).", "Together these used 4.2 vCPU-hours.", "Of these, the runs added for a study of the band edges with spin–orbit coupling (methods run: r²SCAN+SOC) used 2.5 vCPU-hours.", "A calculation may also rest on runs that weren't added for it."]}}